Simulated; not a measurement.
{"formula": "Ti6AlBi2", "space_group": "P-62m", "property": "electric field gradients and quadrupole couplings", "method": {"name": "r²SCAN", "program": "dft", "known_error": "In our tests on 74 crystals, 83 quadrupole couplings of various elements lay typically 10% from the measured ones, and within 25% four times in five, though small ones can be far off."}, "notes": ["The gradients are for atoms at rest. Vzz is the tensor's principal value of largest size. A coupling is the size of eQVzz/h, for the isotope's tabulated quadrupole moment Q (Stone, IAEA, INDC(NDS)-0833, 2021, and for Bi arXiv:2503.19488). A site's number counts its element's sites in the structure's order. The gradients are calculated with harder PAW data than usual, which can change the gradients at elements other than Bi by about a tenth.", "Spin–orbit coupling is left out, which can move the gradients at and beside Bi. In our tests it moved some heavy elements' by next to nothing, and Bi's in Bi₂Se₃ by over half."], "caution": "Some of these results are doubtful; see the notes after them.", "values": {"sites": {"Ti1": {"Vzz_1e21_V_per_m2": -4.48, "asymmetry": 0.53, "isotope": "49Ti", "quadrupole_coupling_size_MHz": 26.7, "highest_NQR_line_MHz": 5.56}, "Ti2": {"Vzz_1e21_V_per_m2": 0.76, "asymmetry": 0.74, "isotope": "49Ti", "quadrupole_coupling_size_MHz": 4.56, "highest_NQR_line_MHz": 0.92}, "Al": {"Vzz_1e21_V_per_m2": -2.01, "asymmetry": 0.0, "isotope": "27Al", "quadrupole_coupling_size_MHz": 7.13, "highest_NQR_line_MHz": 2.14}, "Bi": {"Vzz_1e21_V_per_m2": 10.2, "asymmetry": 0.0, "Vzz_axis": "along c", "isotope": "209Bi", "quadrupole_coupling_size_MHz": 105, "highest_NQR_line_MHz": 17.4}}}, "structure": {"cell": {"a": 7.183, "c": 3.864}, "sites": [["Ti", "3f", 0.3845, 0, 0], ["Ti", "3g", 0.7692, 0, 0.5], ["Al", "1a", 0, 0, 0], ["Bi", "2d", "1/3", "2/3", 0.5]], "relaxed_in": "r²SCAN", "starting_structure": "a calculated one from the Open Quantum Materials Database"}, "ground_state": {"method": "r²SCAN", "program": "dft", "energy_above_hull_meV_per_atom": 35, "magnetic_order": "none"}, "notes_on_the_results": {"notes": ["By Löwdin's projections, Bi's p orbital along the axis of Vzz holds 1.30 electrons, and the two across it 1.33 each on average. These counts move charge from anions to cations, so they compare only between sites with like neighbours, and to about 0.03 electron. In our tests an imbalance of under 0.2 electron followed the gradient poorly.", "At Ti1, Ti2 and Al, a coarser mesh of k-points may change the gradient by up to a quarter, or by 0.04 × 10²¹ V/m² where it is small."]}, "run_times": {"this_property": ["r²SCAN single point with electric field gradients (9 atoms, 3,024 k-points, 800 eV cutoff): 50 s on 16 vCPUs (AMD EPYC).", "r²SCAN single point with electric field gradients (9 atoms, 1,377 k-points, 800 eV cutoff): 81 s on 4 vCPUs (AMD EPYC).", "r²SCAN single point (9 atoms, 637 k-points): 23 s on 4 vCPUs (AMD EPYC).", "Together these used 20 vCPU-minutes."]}}